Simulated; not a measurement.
{"formula": "KBePO4", "space_group": "Pna2_1", "property": "point defect", "of": {"defect": "N on O's site", "site": ["O", "4a", 0.2474, 0.043, 0.2255]}, "method": {"name": "r²SCAN supercell at one k-point, searched from several starting structures in PBEsol, relaxed in VASP, given its energies by single points in our DFT code, corrected for its size, and set against HSE06's band edges", "program": "VASP 6.6.1 for the supercells' structures, with our DFT code for their energies, our DFT code for the band edges and the permittivity, and pydefect 0.10.1 for the correction", "known_error": "Twenty-four acceptors' levels were 0.26 eV from measured ones on average, and mostly too deep; formation energies were 0.5 eV off for Schottky and Frenkel pairs, nearly all in halides, and a like calculation of neutral oxygen vacancies was 0.8 eV off. All those tests but the oxygen vacancies' had VASP's energies for the supercells, and not our DFT code's. The cells weren't relaxed again in our DFT code, which would usually change the energies only slightly. A capture's relaxation and emission peak are more sensitive to that."}, "notes": ["The remaining notes are on the crystal's structure and ground state.", "The gap in r²SCAN is typically 20 to 30% too narrow, by our tests."], "values": {"host_band_gap_eV": 7.21, "stable_charges": null, "transition_levels": [{"charges": "+2/+1", "above_valence_band_eV": null, "below_conduction_band_eV": null}, {"charges": "+1/0", "above_valence_band_eV": 1.09, "below_conduction_band_eV": 6.12}, {"charges": "0/-1", "above_valence_band_eV": 3.13, "below_conduction_band_eV": 4.07}], "formation_energy_with_fermi_level_at_valence_band_top_eV": {"+3": null, "+2": null, "+1": null, "0": 2.46, "-1": 5.59}, "formation_energy_with_fermi_level_in_mid_gap_eV": 1.99, "growth_for_these_energies": {"favours_the_defect": "most", "chemical_potentials_from_elements_at_0_K_eV": {"N": -1.03, "O": -3.85}, "in_equilibrium_with": ["N₂ gas at 1000 K and 1 bar", "solid BeO from the Materials Project", "solid K₃P₇ (structure by analogy)", "solid K₃PO₄ from the Materials Project"]}, "unpaired_electrons": {"+2": null, "+1": null, "0": 1, "-1": 0}, "capture_of_a_carrier": {"charge_before": 0, "captures": "electron", "zero_phonon_line_eV": 4.07, "relaxation_energy_eV": 1.52, "mean_phonon_energy_meV": 96, "huang_rhys_factor": null, "classical_barrier_to_nonradiative_capture_eV": null, "emission_peak_if_radiative_eV": 2.56, "emission_width_at_300_K_eV": 0.92}}, "structure": {"cell": {"a": 8.342, "b": 8.503, "c": 4.93}, "sites": [["K", "4a", 0.0019, 0.2133, 0], ["Be", "4a", 0.1836, 0.4113, 0.5112], ["P", "4a", 0.191, 0.5813, 0.0126], ["O", "4a", 0.009, 0.5914, 0.0126], ["O", "4a", 0.241, 0.2388, 0.6096], ["O", "4a", 0.2474, 0.043, 0.2255], ["O", "4a", 0.2486, 0.4513, 0.2085]], "relaxed_in": "r²SCAN", "starting_structure": "a measured one from the Crystallography Open Database"}, "ground_state": {"method": "r²SCAN", "program": "our DFT code", "energy_above_hull_meV_per_atom": 0, "magnetic_order": "none"}, "notes_on_the_results": {"notes": ["Charges from +3 to −1 were calculated, in a supercell of 56 atoms whose images lie 9.7 Å apart. There, at one mean-value k-point, away from Γ, VASP relaxed 19 defect structures with PBEsol, and then, with r²SCAN, the best at each charge that the defect held. A relaxation stops, often at its first step in the second functional, once it is predicted to gain under 4 meV more in the first or 8 meV in the second, and that gain is counted. One that runs out of steps may have up to 50 meV left. The size correction (after Kumagai and Oba) uses a static permittivity of 6.0 to 7.0 by axis. Of three sites it is on the one that is lowest at a charge of −1, by 0.04 and 0.08 eV in PBEsol. Its other charges were started only there, and on another site its levels may differ. Of the four sites that O has, only three were calculated.", "Aligned by the mean electrostatic potential, HSE06's valence-band top lies 0.86 eV below r²SCAN's, and its conduction-band bottom 0.28 eV above r²SCAN's, whose gap is 6.08 eV with the supercell's settings. Unless it is said below, a deep level stays put while those edges move, so its depth changes by that edge's shift.", "The formation energies and levels are from single points in our DFT code with r²SCAN, at the same k-point, on the structures that VASP relaxed: the perfect cell's and the defect's at charges of +3, +2, +1, 0 and −1. The elements' energies are our DFT code's too, as the chemical potentials are. The structures, the spins, the orbitals that decide which states count and the relaxation that follows a capture are VASP's. So are r²SCAN's own gap and band edges above, and the energy by which the perfect crystal traps a carrier, which therefore compares only roughly with the energies here.", "At a charge of −1, it has 1 P at 1.54 Å and 1 Be at 1.60 Å, where O had 1 P at 1.54 Å and 1 Be at 1.64 Å. At a charge of 0, with one unpaired electron and 74% of the atoms' spin on one N, it has 1 P at 1.62 Å and 1 Be at 1.68 Å, where O had 1 P at 1.54 Å and 1 Be at 1.64 Å, and lies 0.3 Å off the site. At a charge of +1, it has 1 O at 1.57 Å, 1 Be at 1.66 Å and 1 P at 1.68 Å, where O had 1 P at 1.54 Å and 1 Be at 1.64 Å, and lies 1.0 Å off the site. At a charge of +2, with one unpaired electron and 81% of the atoms' spin on one N and one O, it has 1 O at 1.37 Å and 1 Be at 1.71 Å, where O had 1 P at 1.54 Å and 1 Be at 1.64 Å (of which 1 P is now 1.76 Å away), and lies 1.2 Å off the site, and 3 O atoms have moved 1.1 to 1.3 Å off their sites.", "At a charge of 0 the defect can capture an electron from the conduction-band bottom, which frees 4.07 eV. The atoms then move, by 2.0 amu^½ Å in mass-weighted distance, and give 1.52 eV to phonons, so the emission peaks at 2.56 eV. Of that relaxation, 0.57 eV is the correction for the cell's size, mostly for the ions' polarisation beyond it. The motion and its forces are only those within the cell. By the forces that set off that motion, the phonons' mean energy is 96 meV. That makes the band 0.90 eV wide at half its height in the cold, and 0.92 eV at 300 K. The classical barrier to capture and the Huang–Rhys factor are too sensitive to the small forces that were left on the initial structure to be given. Any error in HSE06's gap passes into these energies. Stiff modes rule the phonons' mean energy, so a Huang–Rhys factor made from it would be a lower bound. The electron is taken from its band's edge, though by this method it first traps itself in this crystal, by 0.42 eV, which would lower the zero-phonon line by as much. In our tests in GaN, this method's emission peaks were 0.15 to 0.9 eV too low.", "N₂ and O₂ are taken as no richer than at 1000 K and 1 bar, and all else is at 0 K. With the Fermi level less than 1.61 eV below the conduction-band bottom its energy is below zero, so it would form until it had pushed the Fermi level back.", "At a charge of +3, where it isn't stable, the last carriers may be the band's own, which only so small a cell holds near the defect. The size correction reaches 3.0 eV, so the energy at a charge of +3 is less sure. By this method, the last hole at a charge of +2 and +1 is bound hardly more deeply, if at all, than one that traps itself in the perfect crystal, which gains 0.92 eV with its self-interaction avoided. So it may belong or pass to the host, and those charges may not be stable. Only the nearest neighbours are listed, so longer bonds may be left out. HSE06 often makes so wide a gap too narrow, by a few tenths of an eV or, in the widest, by over 2 eV, so levels may lie further from one edge or both than is given, and one just inside the true gap may be missed. The edges' error also passes into the formation energies of charged states, and of those with a shallow or localised carrier.", "With two or more holes, this defect may have a lower structure than the search found, since the atoms around it can then bond or move in more ways than were tried. So the values that this is likeliest to change aren't given, and the others are for the structures that were found."]}, "run_times": {"this_property": ["Our DFT code, r²SCAN single point (28 atoms, 24 k-points): 12 s on 4 vCPUs (AMD EPYC).", "Our DFT code, HSE06 single point (28 atoms, 16 k-points): 62 s on 16 vCPUs (AMD EPYC).", "Our DFT code, r²SCAN single point with band energies (28 atoms, 54 k-points, bands at 4 k-points): 21 s on 4 vCPUs (AMD EPYC).", "Our DFT code, r²SCAN DFPT Γ-point phonons, permittivity and Born charges with their ground state (28 atoms, 24 k-points, further k-points of its own for the field's response): 67 s on 16 vCPUs (AMD EPYC).", "pydefect, finite-size charge corrections, 24 runs: 1 to 3 s each on 4 vCPUs, summing to 54 s.", "Our DFT code, r²SCAN single point, 6 runs (56 atoms, 1 k-point): from 13 s (charged cell) to 30 s (spin-polarised) on 4 vCPUs (Intel Xeon), summing to 2.0 min.", "Its runs, timed or not, include those on the perfect crystal, and any on an element, but not those behind its hull of competing phases."]}}